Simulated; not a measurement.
{"formula": "KMgF3", "space_group": "Pm-3m", "property": "point defect", "of": {"defect": "Mg on K's site"}, "method": {"name": "HSE06 supercell at one k-point, with the atoms held where r²SCAN left them after a search in PBEsol, and corrected for its size", "program": "VASP 6.6.1, with our DFT code for the band gap and the permittivities, and pydefect 0.10.1 for the correction"}, "notes": ["Charges from +1 to −1 were calculated, in a supercell of 60 atoms whose images lie 9.8 Å apart. There, at one mean-value k-point, away from Γ, VASP relaxed ten defect structures with PBEsol, and then, with r²SCAN, the best at each charge that the defect held. A relaxation stops, often at its first step in the second functional, once it is predicted to gain under 4 meV more in the first or 8 meV in the second, and that gain is counted. One that runs out of steps may have up to 50 meV left. The size correction (after Kumagai and Oba) uses a static permittivity of 6.2.", "Only the nearest neighbours are listed, so longer bonds may be left out.", "The remaining notes are on the crystal's structure and ground state.", "The gap of a halide in r²SCAN is typically 25 to 35% too narrow, by our tests."], "caution": "Some of these results are doubtful; see the notes after them.", "structure": {"cell": {"a": 3.981}, "sites": [["K", "1a", 0, 0, 0], ["Mg", "1b", 0.5, 0.5, 0.5], ["F", "3c", 0, 0.5, 0.5]], "relaxed_in": "r²SCAN", "starting_structure": "a measured one from the Crystallography Open Database"}, "values": {"host_band_gap_eV": 9.61, "stable_charges": [1, 0, -1], "transition_levels": [{"charges": "+1/0", "above_valence_band_eV": 7.56, "below_conduction_band_eV": 2.05}, {"charges": "0/-1", "above_valence_band_eV": 8.1, "below_conduction_band_eV": 1.51}]}, "ground_state": {"method": "r²SCAN", "program": "our DFT code", "energy_above_hull_meV_per_atom": 0, "magnetic_order": "none"}, "notes_on_the_results": {"notes": ["VASP then ran HSE06 on three of the defect's structures and on the perfect cell, with the atoms held. Those are the states that were stable in r²SCAN or might become so, and the hybrid hasn't tested any other charge. The valence-band top is the perfect cell's highest level, moved by r²SCAN's step from its k-point to the true top, and the gap of 9.6 eV is HSE06's by our DFT code.", "As the Fermi level rises through the gap, the defect's charge goes from +1 to 0, then −1. (+1/0) lies 7.56 eV above the valence-band top and 2.05 eV below the conduction-band bottom. (0/−1) lies 8.10 eV above the valence-band top and 1.51 eV below the conduction-band bottom.", "Counting from the valence-band top, the study from r²SCAN's energies, in the same gap, has (+1/0) at 7.53 eV; (0/−1) at 8.36 eV.", "At a charge of +1, it has 6 F at 2.02 to 3.01 Å, where K had 12 F at 2.81 Å (of which 6 F are now 3.02 to 3.67 Å away), and lies 0.9 Å off the site. At a charge of 0, with one unpaired electron and 55% of the atoms' spin on one Mg, it has 7 F at 2.10 to 2.95 Å, where K had 12 F at 2.81 Å (of which 5 F are now 3.26 to 3.54 Å away), and lies 0.6 Å off the site. At a charge of −1, it has 12 F at 2.93 to 2.96 Å and 8 Mg at 3.43 Å, where K had 12 F at 2.81 Å and 8 Mg at 3.45 Å.", "HSE06 often makes so wide a gap too narrow, by a few tenths of an eV or, in the widest, by over 2 eV, so levels may lie further from one edge or both than is given, and one just inside the true gap may be missed."], "on_the_method": {"known_error": "This sort of defect wasn't checked systematically, but donors' levels deeper than 0.1 eV were 0.3 eV from measured ones on average, and anion vacancies' 0.5 eV."}}, "run_times": {"this_property": ["Our DFT code, r²SCAN single point (5 atoms, 128 k-points): 5 s on 4 vCPUs (AMD EPYC).", "Our DFT code, HSE06 single point with band energies (5 atoms, 5×5×5 k-mesh, bands at 1 k-point): 14 s on 16 vCPUs (AMD EPYC).", "Our DFT code, r²SCAN single point with band energies (5 atoms, 250 k-points, bands at 4 k-points): 5 s on 4 vCPUs (AMD EPYC).", "Our DFT code, r²SCAN DFPT Γ-point phonons, permittivity and Born charges with their ground state (5 atoms, 128 k-points, further k-points of its own for the field's response): 13 s on 4 vCPUs (AMD EPYC).", "pydefect, finite-size charge corrections, 11 runs: 2 to 3 s each on 4 vCPUs (AMD EPYC), summing to 24 s.", "Its runs, timed or not, include those on the perfect crystal, and the semilocal search for the defect's structures."]}}